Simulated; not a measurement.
{"series": "W on C's site in different crystals", "what_changes": "the host, in order of its band gap", "about": "These values are gathered from the members' own records, and the series may have further members that aren't given here. A pair of members is compared in the methods that have both. The methods disagree on it if two put it in opposite orders, each by more than any stated margin, and it's otherwise too close to tell if one is within that margin. Signs are counted likewise. A percentage is null where the mean size is within the margin. Agreement between methods doesn't show that they're right.", "quantities": [{"quantity": "the donor level, at which it stops being positive, in eV below the conduction-band bottom", "methods_and_checks": ["Each member is one guest atom in a supercell at one k-point, corrected for the cell's size, and usually by a larger cell in r²SCAN, which in narrow gaps has four. With VASP its structures were searched for in PBEsol and relaxed in r²SCAN, with rVV10 where that is named. The hybrids HSE06 and DD-RSH-CAM, in our DFT code, start mainly from those and from each other's, and r²SCAN's levels are set against HSE06's band edges, so the three aren't independent. Spin–orbit coupling is left out. Where an element has several sites, members may be on different ones. A value that isn't settled is left out, and the members' own records have further doubts. On 104 measured levels r²SCAN was 14% of the gap off on average, which passed our mark. It missed on 3d metals on a site and in Ge. On 105 measured levels HSE06 was 13% of the gap off on average, which passed our mark. It missed on 3d metals on a site, on interstitials and in Ge. On 98 measured levels DD-RSH-CAM was 16% of the gap off on average, which passed our mark. It missed on 3d metals on a site, on interstitials, in Ge, on single acceptors, on interstitial hydrogen and on 3d metals. The tests of the method as it's run here weren't blind: the calculation, and our rules for which values count, were refined after results on those cases had been seen, though nothing was fitted to them. In earlier blind tests against measurement, all three passed our mark on hydrogen and missed it on single donors, and r²SCAN passed it on 3d metals and missed it on single acceptors. A level in the gap is never negative, so the tally of signs says nothing here."], "members": [{"member": "SiC (F-43m)", "note": "It isn't settled in r²SCAN.", "HSE06": 0.36, "DD-RSH-CAM": 0.45}, {"member": "SiC (P6_3mc)", "r²SCAN": 1.27, "HSE06": 1.39, "DD-RSH-CAM": 1.46}, {"member": "C (Fd-3m)", "note": "It was also given starting structures that our other runs suggested, which other members may have lacked.", "r²SCAN": 3.94, "HSE06": 4.05, "DD-RSH-CAM": 4.22}, {"member": "Si2CN4 (Aea2)", "note": "It is (+1/−1) in DD-RSH-CAM.", "r²SCAN": 3.4, "HSE06": 3.35, "DD-RSH-CAM": 3.83}], "agreement": {"margin": 0.05, "all methods": {"on_each_member's_sign": {"agree": 4, "disagree": 0}, "on_each_pair's_order": {"agree": 6, "disagree": 0}}, "DD-RSH-CAM against HSE06": {"on_each_member's_sign": {"agree": 4, "disagree": 0}, "on_each_pair's_order": {"agree": 6, "disagree": 0}, "mean_difference": 0.203, "mean_absolute_difference_as_percent_of_the_mean_size": 8.9, "mean_absolute_difference_in_changes_between_members_as_percent_of_their_mean_size": 10.1}, "r²SCAN against HSE06": {"on_each_member's_sign": {"agree": 3, "disagree": 0}, "on_each_pair's_order": {"agree": 3, "disagree": 0}, "mean_difference": -0.06, "mean_absolute_difference_as_percent_of_the_mean_size": 3.2, "mean_absolute_difference_in_changes_between_members_as_percent_of_their_mean_size": 6.4}}}, {"quantity": "the acceptor level, at which it turns negative, in eV above the valence-band top", "methods_and_checks": ["Each member is one guest atom in a supercell at one k-point, corrected for the cell's size, and usually by a larger cell in r²SCAN, which in narrow gaps has four. With VASP its structures were searched for in PBEsol and relaxed in r²SCAN, with rVV10 where that is named. The hybrids HSE06 and DD-RSH-CAM, in our DFT code, start mainly from those and from each other's, and r²SCAN's levels are set against HSE06's band edges, so the three aren't independent. Spin–orbit coupling is left out. Where an element has several sites, members may be on different ones. A value that isn't settled is left out, and the members' own records have further doubts. On 104 measured levels r²SCAN was 14% of the gap off on average, which passed our mark. It missed on 3d metals on a site and in Ge. On 105 measured levels HSE06 was 13% of the gap off on average, which passed our mark. It missed on 3d metals on a site, on interstitials and in Ge. On 98 measured levels DD-RSH-CAM was 16% of the gap off on average, which passed our mark. It missed on 3d metals on a site, on interstitials, in Ge, on single acceptors, on interstitial hydrogen and on 3d metals. The tests of the method as it's run here weren't blind: the calculation, and our rules for which values count, were refined after results on those cases had been seen, though nothing was fitted to them. In earlier blind tests against measurement, all three passed our mark on hydrogen and missed it on single donors, and r²SCAN passed it on 3d metals and missed it on single acceptors. A level in the gap is never negative, so the tally of signs says nothing here."], "members": [{"member": "SiC (F-43m)", "note": "None was found in HSE06. None is counted, though there may be one, in r²SCAN and DD-RSH-CAM."}, {"member": "SiC (P6_3mc)", "r²SCAN": 2.99, "HSE06": 2.99, "DD-RSH-CAM": 3.09}, {"member": "C (Fd-3m)", "note": "It was also given starting structures that our other runs suggested, which other members may have lacked.", "r²SCAN": 4.32, "HSE06": 4.24, "DD-RSH-CAM": 4.39}, {"member": "Si2CN4 (Aea2)", "note": "It is (+1/−1) in DD-RSH-CAM.", "r²SCAN": 3.02, "HSE06": 2.94, "DD-RSH-CAM": 3.63}], "agreement": {"margin": 0.05, "all methods": {"on_each_member's_sign": {"agree": 3, "disagree": 0}, "on_each_pair's_order": {"agree": 2, "disagree": 0, "too_close_to_tell": 1}}, "HSE06 against r²SCAN": {"on_each_member's_sign": {"agree": 3, "disagree": 0}, "on_each_pair's_order": {"agree": 2, "disagree": 0, "too_close_to_tell": 1}, "mean_difference": -0.0533, "mean_absolute_difference_as_percent_of_the_mean_size": 1.5, "mean_absolute_difference_in_changes_between_members_as_percent_of_their_mean_size": 6.0}, "DD-RSH-CAM against r²SCAN": {"on_each_member's_sign": {"agree": 3, "disagree": 0}, "on_each_pair's_order": {"agree": 2, "disagree": 0, "too_close_to_tell": 1}, "mean_difference": 0.26, "mean_absolute_difference_as_percent_of_the_mean_size": 7.6, "mean_absolute_difference_in_changes_between_members_as_percent_of_their_mean_size": 40.6}}}, {"quantity": "formation energy from the elements at 0 K, with the Fermi level in mid-gap, in eV", "methods_and_checks": ["The guest comes from its element at 0 K, and any atom that it replaces returns to its own, so no compound limits their chemical potentials. The Fermi level is in the middle of HSE06's gap, and each method has its own lowest charge there. The elements have r²SCAN's structures and magnetic orders in each method, but for weak moments and moves worth under 0.05 eV, and any change that r²SCAN found in a larger supercell is added in each. Unless it's noted otherwise, the r²SCAN and rev-vdW-DF2 values are VASP's, shifted by our DFT code's difference from it on single points in r²SCAN. The HSE06 value comes from the same code and supercells as its levels, with no dispersion forces. The rev-vdW-DF2 value comes from single points in VASP on r²SCAN's structures and spins, at each charge within 0.5 eV of the lowest in r²SCAN. HSE06's and rev-vdW-DF2's formation energies haven't been checked against measurements."], "members": [{"member": "SiC (F-43m)", "note": "HSE06's value rests on elemental W, and a hybrid is poorly suited to a metal with partly filled d bands.", "r²SCAN": 8.08, "HSE06": 8.14, "rev-vdW-DF2": 7.9}, {"member": "SiC (P6_3mc)", "note": "HSE06's value rests on elemental W, and a hybrid is poorly suited to a metal with partly filled d bands.", "r²SCAN": 9.16, "HSE06": 9.02, "rev-vdW-DF2": 8.9}, {"member": "C (Fd-3m)", "note": "HSE06's value rests on elemental W, and a hybrid is poorly suited to a metal with partly filled d bands. The shift of VASP's values is 0.30 eV downwards. It was also given starting structures that our other runs suggested, which other members may have lacked.", "r²SCAN": 13.54, "HSE06": 13.59, "rev-vdW-DF2": 13.84}, {"member": "Si2CN4 (Aea2)", "note": "HSE06's value rests on elemental W, and a hybrid is poorly suited to a metal with partly filled d bands.", "r²SCAN": 3.16, "HSE06": 3.5, "rev-vdW-DF2": 2.87}], "agreement": {"margin": 0.1, "all methods": {"on_each_member's_sign": {"agree": 4, "disagree": 0}, "on_each_pair's_order": {"agree": 6, "disagree": 0}}, "HSE06 against r²SCAN": {"on_each_member's_sign": {"agree": 4, "disagree": 0}, "on_each_pair's_order": {"agree": 6, "disagree": 0}, "mean_difference": 0.0775, "mean_absolute_difference_as_percent_of_the_mean_size": 1.7, "mean_absolute_difference_in_changes_between_members_as_percent_of_their_mean_size": 4.5}, "rev-vdW-DF2 against r²SCAN": {"on_each_member's_sign": {"agree": 4, "disagree": 0}, "on_each_pair's_order": {"agree": 6, "disagree": 0}, "mean_difference": -0.107, "mean_absolute_difference_as_percent_of_the_mean_size": 3.0, "mean_absolute_difference_in_changes_between_members_as_percent_of_their_mean_size": 5.7}}}]}